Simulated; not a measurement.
{"formula": "Sn2TaNbS4", "space_group": "P-6m2", "property": "surface energy and work function", "of": {"face": "(1 0 -1 0)", "terminations": ["Nb, with Sn2S4 at 0.96 Å beneath it as cut", "Ta, with Sn2S4 at 0.96 Å beneath it as cut"]}, "method": {"name": "r²SCAN on a slab", "program": "dft", "known_error": "In our r²SCAN tests, work functions were 0.2 eV too low on average and up to 0.7 (37 faces of 16 crystals), and five elements' mean surface energies within 21% of measurement; compounds' are untested."}, "notes": ["The surface stress is rough: in our test on one face of a metal, it went from 0.8 to 1.9 N/m with the mesh and the thickness.", "The cut breaks 3.4 Nb–Nb (3.34 Å), 3.4 Nb–S (2.47 Å), 3.4 Ta–S (2.47 Å) and 3.4 Ta–Ta (3.34 Å) bonds per nm², besides 6.9 Sn–Sn (3.34 Å) contacts, for the two new faces together.", "The slab's two sides differ, so its energy and stress are their means, and any pair of numbers is in the order of the terminations.", "The slab is bare and stoichiometric. A learned potential (PET-OMat) chose its cut and starting positions, from which r²SCAN relaxed it, with its middle held. A reconstruction may have been missed, and no other thickness was tried.", "The values leave out spin–orbit coupling."], "values": {"mean_surface_energy_J_per_m2": 0.99, "work_function_eV": [4.11, 4.23], "mean_tensile_surface_stress_averaged_over_directions_N_per_m": -0.1, "outer_atoms_move_out_from_slab_middle_A": [{"Nb": -0.28}, {"Ta": -0.35}]}, "structure": {"cell": {"a": 3.337, "c": 17.469}, "sites": [["Sn", "2g", 0, 0, 0.2515], ["Ta", "1c", "1/3", "2/3", 0], ["Nb", "1f", "2/3", "1/3", 0.5], ["S", "2g", 0, 0, 0.0885], ["S", "2g", 0, 0, 0.4111]], "relaxed_in": "r²SCAN", "starting_structure": "a calculated one from the Open Quantum Materials Database", "slab": {"atoms": 32, "thickness_A": 11.6, "surface_cell": {"a": 3.34, "b": 17.47, "gamma": 90.0}}}, "ground_state": {"method": "r²SCAN", "program": "dft", "energy_above_hull_meV_per_atom": 1, "magnetic_order": "none"}, "run_times": {"this_property": ["The learned potential PET-OMat, first guess at the structure, which DFT may not use (8 atoms): 6 s on 4 vCPUs (Intel Xeon).", "The learned potential PET-OMat, screening and relaxations of candidate slabs, 3 runs (at most 112 atoms): from 55 s (1 face) to 5.6 min (13 faces) on 16 vCPUs (AMD EPYC), summing to 8.2 min.", "r²SCAN relaxation in a fixed cell (8 atoms, 121 k-points, cell with vacuum, 4 steps): 20 s on 4 vCPUs (Intel Xeon).", "r²SCAN relaxation in a fixed cell, 3 runs (cell with vacuum): from 70 s (32 atoms, 33 k-points, 6 steps) to 4.0 min (64 atoms, 18 k-points, 7 steps) on 16 vCPUs (Intel Xeon), summing to 7.6 min.", "r²SCAN single point, 4 runs (8 atoms): from 19 s (289 k-points, cell with vacuum) to 3.1 min (1,564 k-points) on 4 vCPUs (Intel Xeon), summing to 6.0 min.", "r²SCAN single point, 4 runs: from 65 s (32 atoms, 68 k-points, cell with vacuum) to 3.6 min (64 atoms, 36 k-points, cell with vacuum) on 16 vCPUs (Intel Xeon), summing to 9.3 min.", "Together these used 7.1 vCPU-hours.", "These runs were for 4 cuts of its faces together."]}}